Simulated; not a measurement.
{"formula": "MgPdTeO6", "space_group": "P-31c", "property": "refractive index and optical absorption", "method": {"name": "r²SCAN by independent particles, moved to HSE06's gap, without excitons, local fields, phonons or spin–orbit coupling", "program": "dft", "known_error": "In our tests on 54 crystals with direct gaps over 1.2 eV, it missed the refractive index measured below the gap by 3% on average, while Abbe numbers were about a quarter too high, and absorption near the edge was often only half the measured."}, "notes": ["If p, d or f levels of Te form a band edge, spin–orbit coupling mixes them, which can brighten a weak or forbidden transition, though not one that parity forbids.", "If this gap lies between the filled and the empty d levels of Pd, excitations within that shell can absorb light far below it.", "The onsets share the error of HSE06's gap. We have no test on such crystals, and in our tests on nine compounds of Pd, Pt or Ir without moments, none an oxide, fluoride or chloride, HSE06 missed the measured gap by 0.3 eV on average, either way.", "Coordinates of k are in the reciprocal axes of the conventional cell.", "The remaining notes are on the crystal's structure and ground state.", "In our tests on compounds of Rh, Ir, Pd, Pt or Au with oxygen or a halogen, the gap in r²SCAN was typically 30 to 50% narrower than HSE06's, which may itself be too wide."], "structure": {"cell": {"a": 5.081, "c": 9.034}, "sites": [["Mg", "2b", 0, 0, 0], ["Pd", "2c", "1/3", "2/3", 0.25], ["Te", "2d", "2/3", "1/3", 0.25], ["O", "12i", 0.0089, 0.3551, 0.6326]], "relaxed_in": "r²SCAN", "starting_structure": "a calculated one from the Alexandria database"}, "values": {"refractive_index_at_long_wavelengths": 2.21, "electronic_permittivity": 4.89, "refractive_index_at_589_nm": 2.31, "refractive_index_at_589_nm_by_polarisation": {"across c": 2.4, "along c": 2.11}, "birefringence_at_long_wavelengths": 0.25, "birefringence_at_589_nm": 0.294, "abbe_number": 16, "onset_of_direct_absorption_at_1_per_μm_eV": 3.59, "onset_above_band_gap_eV": 0.14, "onset_of_direct_absorption_at_10_per_μm_eV": 3.87, "direct_absorption_at_589_nm_per_μm": 0, "efficiency_of_an_ideal_solar_cell_0.5_μm_thick_by_direct_absorption_percent": 1.0}, "ground_state": {"method": "r²SCAN", "program": "dft", "energy_above_hull_meV_per_atom": 0, "magnetic_order": "none"}, "notes_on_the_results": {"notes": ["Every transition is moved up by 1.37 eV, which makes the least direct gap 3.47 eV, as in HSE06. The band gap in HSE06 is 3.44 eV, and without phonons nothing is absorbed between the two.", "The transition across r²SCAN's least direct gap, at a point near k = (0.25, 0.21, 0.47), is forbidden or nearly so: its Kane energy 2|p|²/m is under 0.01 eV. The first transition at that point whose mean Kane energy is 1 eV or more lies 2.64 eV higher.", "Up to 10 eV, the mean ε₂, smoothed, has peaks of 5.0 at 5.2 eV, 10 at 6.4 eV and 1.5 at 8.6 eV."]}, "run_times": {"this_property": ["HSE06 single point with band energies (18 atoms, 48 k-points, bands at 5 k-points): 25 s on 16 vCPUs (AMD EPYC).", "r²SCAN single point with independent-particle optics, 2 runs (18 atoms, 108 k-points): 25 s (1 k-point for the optics, 35 empty bands) and 12 min (58 empty bands) on 4 vCPUs (AMD EPYC).", "Together these used 55 vCPU-minutes."]}}